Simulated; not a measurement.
{"formula": "Rb2CoV2O7", "space_group": "P-42_1m", "property": "relaxed structure and formation energy", "method": {"name": "r²SCAN+U (U = 2.3 eV on Co and 1 eV on V)", "program": "dft", "known_error": "On oxides and halides with a U in our tests, it missed measured formation enthalpies by 0.03 eV per atom and volumes by 1% on average. Its competing phases and elements may have used any of our builds. Put on one zero, their energies agreed within 0.13 meV per atom in nine of ten, but about one magnetic run in fifty ended in another state."}, "notes": ["A learned potential took the relaxation's first steps, and DFT finished it. No distortion of lower symmetry was looked for, except any that an order of spins or orbitals brings, so the crystal may be unstable against one.", "The hull is built from a list of measured and predicted phases of these elements, in the same method. Most of those were relaxed by a learned potential and then loosely by DFT, which in a few left the potential's cell as it was.", "The energies of the metals with a U, and of O₂, F₂ and Cl₂, each have a shift that is fitted to measured formation enthalpies.", "A label such as O1 counts that element's sites, in the structure's order.", "The formation energy is relative to bcc Rb, Co's fitted energy, V's fitted energy and O₂'s fitted energy.", "Our list of phases has no other structure of this formula, so none was compared.", "In our tests on oxides, the gap in r²SCAN with a U missed measured ones by 0.5 eV on average, and was about as often too wide as too narrow.", "r²SCAN+U can choose the wrong magnetic order, or give one to a crystal that really has none."], "caution": "Some of these results are doubtful; see the notes after them.", "structure": {"cell": {"a": 8.509, "c": 5.903}, "sites": [["Rb", "4e", 0.1602, 0.6602, 0.4909], ["Co", "2a", 0, 0, 0], ["V", "4e", 0.358, 0.858, 0.0447], ["O", "2c", 0, 0.5, 0.8588], ["O", "4e", 0.3538, 0.8538, 0.7659], ["O", "8f", 0.0877, 0.1814, 0.8404]], "relaxed_in": "r²SCAN+U (U = 2.3 eV on Co and 1 eV on V)", "before_relaxation": {"source": "a guess, made by putting other elements into another crystal's structure, and relaxing or resizing it with learned potentials", "space_group": "P-42_1m", "cell": {"a": 8.554, "c": 5.939}, "sites": [["Rb", "4e", 0.1636, 0.6636, 0.4897], ["Co", "2a", 0, 0, 0], ["V", "4e", 0.359, 0.859, 0.034], ["O", "2c", 0, 0.5, 0.8657], ["O", "4e", 0.3601, 0.8601, 0.7543], ["O", "8f", 0.0884, 0.1807, 0.8522]]}}, "values": {"formation_energy_eV_per_atom": -2.257, "energy_above_hull_meV_per_atom": 0, "band_gap_eV": 2.78, "gap_is_direct": false, "least_direct_gap_eV": 2.81, "density_g_per_cm3": 3.45, "volume_Å3_per_atom": 17.81, "magnetic_order": "ferromagnetic", "kind_of_order_is_decided_in_this_method": false, "net_moment_μB_per_formula_unit": 3.0, "dimensions_of_bonding": 3, "is_polar": false, "nearest_neighbours_Å": {"V–O": 1.65, "Co–O": 1.96, "Rb–O": 2.84}, "neighbours": {"Rb": "8 O at 2.84 to 3.24 Å", "Co": "4 O at 1.96 Å [CoO₄ tetrahedron, angles 103 to 122°]", "V": "4 O (1 at 1.65, 2 at 1.71 and 1 at 1.80 Å) [VO₄ tetrahedron, angles 106 to 113°]", "O1": "2 V at 1.80 Å (143° apart) and 2 Rb at 2.90 Å", "O2": "1 V at 1.65 Å and 3 Rb (1 at 2.84 and 2 at 3.02 Å)", "O3": "1 V at 1.71 Å, 1 Co at 1.96 Å (V–O–Co 127°) and 2 Rb at 2.91 and 3.24 Å"}, "shortest_distances_of_other_pairs_Å": {"Co–V": 3.29, "V–V": 3.42, "Rb–V": 3.55, "Rb–Rb": 3.85}, "lowest_mixture_of_other_formulas": [{"formula": "Rb5V3O10", "space_group": "P4_12_12", "share_of_atoms": 0.5, "formation_energy_eV_per_atom": -2.4, "structure_is_from": "the Materials Project"}, {"formula": "Co3V2O8", "space_group": "Cmce", "share_of_atoms": 0.361, "formation_energy_eV_per_atom": -1.917, "structure_is_from": "the Materials Project"}, {"formula": "RbVO3", "space_group": "Pbcm", "share_of_atoms": 0.139, "formation_energy_eV_per_atom": -2.426, "structure_is_from": "the Materials Project"}], "energy_above_that_mixture_meV_per_atom": -27}, "notes_on_the_results": {"notes": ["The lowest orders that were compared lie within 1 meV per magnetic atom of each other, so in this method the crystal would order only below about 10 K, if at all, unless other pairs of spins couple more strongly.", "Through its 4 O, Co shares corners with 4 V. Through its 4 O, V shares corners with 2 Co and 1 V (V–O–V 143°). That count leaves out Rb.", "The magnetic order is undecided, since the lowest states are too close to rank with confidence.", "Occupations of the d shells' natural orbitals, out of 1 for each spin, with U = 2.3 eV on Co and 1 eV on V: Co, majority 0.99 × 5 and minority 0.98 × 2, 0.13, 0.08 × 2; V, majority 0.37, 0.35, 0.32, 0.30 × 2 and minority 0.37, 0.34, 0.32, 0.30 × 2.", "The electrons with a U may settle in several states, and this is the lowest that a search found in this cell.", "The band gap is indirect, from Γ to a point near k = (0.24, 0.24, 0.49). Both edges of the gap belong to the minority spin. The least direct gap within one spin lies at a point near k = (0.23, 0.23, 0). Here k is in the reciprocal axes of the conventional cell."]}, "run_times": {"relaxation_and_ground_state": ["The learned potential PET-OMat, first guess at the structure, which DFT may not use (24 atoms): 7 s on 4 vCPUs (AMD EPYC).", "r²SCAN+U single point, 8 runs (spin-polarised): from 14 s (24 atoms, 16 k-points, light settings) to 67 s (24 atoms, 24 k-points) on 4 vCPUs (Intel Xeon), summing to 3.7 min.", "r²SCAN+U single point, 5 runs (spin-polarised): from 12 s (48 atoms, 8 k-points, light settings) to 1.8 min (48 atoms, 54 k-points) on 16 vCPUs, summing to 3.8 min.", "r²SCAN+U search for the lowest filling of the orbitals, 2 runs (24 atoms, 8 k-points, spin-polarised, light settings): 21 s to 3.7 min each on 4 vCPUs (Intel Xeon).", "r²SCAN+U relaxation (24 atoms, 24 k-points, spin-polarised, 6 steps): 29 s on 16 vCPUs (Intel Xeon).", "r²SCAN+U single point (24 atoms, 16 k-points, light settings): 19 s on 4 vCPUs (Intel Xeon).", "r²SCAN+U single point with band energies, 2 runs (24 atoms, 108 k-points, spin-polarised): 74 s (bands at 52 k-points) and 75 s (bands at 60 k-points) on 16 vCPUs (Intel Xeon).", "Together these used 2.3 vCPU-hours."]}}